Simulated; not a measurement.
{"formula": "Ta2NbSe4S2", "space_group": "P3m1", "property": "relaxed structure and formation energy", "method": {"name": "r²SCAN+rVV10", "program": "dft", "known_error": "On layered crystals in our tests, it missed measured formation enthalpies by 0.08 eV per atom and volumes by 1.9% on average. Its competing phases and elements may have used any of our builds. Put on one zero, their energies agreed within 0.13 meV per atom in nine of ten, but about one magnetic run in fifty ended in another state."}, "notes": ["A learned potential took the relaxation's first steps, and DFT finished it. No distortion of lower symmetry was looked for, except any that an order of spins or orbitals brings, so the crystal may be unstable against one.", "The values with spin–orbit coupling rest on a further run, with no atom moved and the spins started along c. All the others leave it out.", "The hull is built from a list of measured and predicted phases of these elements, in the same method. Most of those were relaxed by a learned potential and then loosely by DFT, which in a few left the potential's cell as it was.", "In our tests the cohesive energies of 22 transition metals missed by 0.4 eV per atom on average, and a compound carries its elements' errors in proportion.", "The states at the Fermi level are averaged over about 0.1 eV.", "A label such as Ta1 counts that element's sites, in the structure's order.", "The formation energy is relative to bcc Ta, bcc Nb, trigonal Se and orthorhombic S₈.", "Our list of phases has no other structure of this formula, so none was compared.", "The magnetic orders were compared without spin–orbit coupling, which is strong on Ta, and can change which is lowest.", "r²SCAN+rVV10 can give a metal moments that are too large, or that the real one lacks, and can choose the wrong order."], "caution": "Some of these results are doubtful; see the notes after them.", "values": {"formation_energy_eV_per_atom": -1.018, "energy_above_hull_meV_per_atom": 37, "cohesive_energy_eV_per_atom": 5.51, "band_gap_eV": 0.0, "states_at_fermi_level_per_eV_per_atom": 0.46, "unenhanced_sommerfeld_coefficient_mJ_per_K2_per_mol_of_atoms": 1.09, "density_g_per_cm3": 6.98, "volume_Å3_per_atom": 22.07, "magnetic_order": "ferromagnetic", "kind_of_order_is_decided_in_this_method": false, "net_moment_μB_per_formula_unit": 2.31, "formation_energy_with_spin_orbit_eV_per_atom": -1.017, "band_gap_with_spin_orbit_eV": 0.0, "states_at_fermi_level_with_spin_orbit_per_eV_per_atom": 0.51, "dimensions_of_bonding": 2, "is_polar": true, "nearest_neighbours_Å": {"Nb–S": 2.5, "Ta–Se": 2.59}, "neighbours": {"Ta1 and Ta2": "6 Se at 2.59 Å and 6 Ta at 3.42 Å [TaSe₆ trigonal prism]", "Nb": "6 S at 2.50 Å and 6 Nb at 3.42 Å [NbS₆ trigonal prism]", "Se1, Se2, Se3 and Se4": "3 Ta at 2.59 Å", "S1 and S2": "3 Nb at 2.50 Å"}, "lowest_mixture_of_other_formulas": [{"formula": "TaNb3Se8", "space_group": "Pm", "share_of_atoms": 0.444, "formation_energy_eV_per_atom": -0.993, "structure_is_by_analogy": true}, {"formula": "Ta27S50", "space_group": "P1", "share_of_atoms": 0.342, "formation_energy_eV_per_atom": -1.245, "structure_is_from": "the Materials Project"}, {"formula": "TaSe2", "space_group": "P6_3/mmc", "share_of_atoms": 0.142, "formation_energy_eV_per_atom": -0.938, "structure_is_from": "the Materials Project"}, {"formula": "TaSe3", "space_group": "P2_1/m", "share_of_atoms": 0.071, "formation_energy_eV_per_atom": -0.762, "structure_is_from": "the Materials Project"}], "energy_above_that_mixture_meV_per_atom": 37}, "structure": {"cell": {"a": 3.417, "c": 19.643}, "sites": [["Ta", "1a", 0, 0, 0], ["Ta", "1b", "1/3", "2/3", 0.3333], ["Nb", "1a", 0, 0, 0.6542], ["Se", "1a", 0, 0, 0.2477], ["Se", "1a", 0, 0, 0.4186], ["Se", "1b", "1/3", "2/3", 0.0856], ["Se", "1b", "1/3", "2/3", 0.9147], ["S", "1b", "1/3", "2/3", 0.576], ["S", "1b", "1/3", "2/3", 0.7322]], "relaxed_in": "r²SCAN+rVV10", "before_relaxation": {"source": "a calculated one from the Alexandria database", "space_group": "P3m1", "cell": {"a": 3.436, "c": 21.303}, "sites": [["Ta", "1a", 0, 0, 0], ["Ta", "1b", "1/3", "2/3", 0.3341], ["Nb", "1a", 0, 0, 0.655], ["Se", "1a", 0, 0, 0.2546], ["Se", "1a", 0, 0, 0.4134], ["Se", "1b", "1/3", "2/3", 0.0795], ["Se", "1b", "1/3", "2/3", 0.9207], ["S", "1b", "1/3", "2/3", 0.5826], ["S", "1b", "1/3", "2/3", 0.7274]]}}, "notes_on_the_results": {"notes": ["Through its 6 Se, each Ta shares edges with 6 Ta. Through its 6 S, Nb shares edges with 6 Nb.", "The strongest bonds, judged by their lengths, form layers, and the shortest contact between those is Se–S at 3.58 Å.", "The magnetic order is undecided, since the lowest states are too close to rank with confidence."]}, "run_times": {"relaxation_and_ground_state": ["The learned potential PET-MAD, first guess at the structure, which DFT may not use (9 atoms): 10 s on 4 vCPUs (Intel Xeon).", "r²SCAN+rVV10 single point, 2 runs (9 atoms): 14 s (288 k-points, light settings) and 23 s (98 k-points, spin-polarised) on 4 vCPUs (AMD EPYC).", "r²SCAN+rVV10 single point, 22 runs (spin-polarised, light settings): from 8 s (9 atoms, 288 k-points) to 83 s (36 atoms, 72 k-points) on 16 vCPUs (AMD EPYC), summing to 8.9 min.", "r²SCAN+rVV10 relaxation, 5 runs (spin-polarised): from 26 s (9 atoms, 242 k-points, 6 steps) to 44 s (18 atoms, 225 k-points, 4 steps) on 16 vCPUs (AMD EPYC), summing to 2.8 min.", "r²SCAN+rVV10 single point with band energies, 2 runs (9 atoms, 450 k-points, spin-polarised): 22 s (bands at 41 k-points) and 34 s (bands at 168 k-points) on 16 vCPUs (AMD EPYC).", "r²SCAN+rVV10 single point with density of states (9 atoms, 144 k-points, 1,152-point k-mesh for the density of states, spin-polarised): 16 s on 16 vCPUs (AMD EPYC).", "r²SCAN+rVV10+SOC single point with density of states (9 atoms, 144 k-points, 1,152-point k-mesh for the density of states): 65 s on 16 vCPUs (AMD EPYC).", "Together these used 3.8 vCPU-hours."]}}